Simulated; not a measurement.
{"formula": "Si3N4", "space_group": "P31c", "property": "point defect", "of": {"defect": "Si vacancy", "site": ["Si", "6c", 0.082, 0.5125, 0]}, "method": {"name": "HSE06 supercell at one k-point, with the atoms relaxed from where r²SCAN left them after a search in PBEsol, and corrected for its size, with r²SCAN's changes of energy in a larger supercell of 168 atoms", "program": "VASP 6.6.1, with our DFT code for the band gap and the permittivities, and pydefect 0.10.1 for the correction", "known_error": "This sort of defect wasn't checked systematically, but donors' levels deeper than 0.1 eV were 0.3 eV from measured ones on average, and anion vacancies' 0.5 eV; those tests had no larger supercell and no relaxation in the hybrid."}, "notes": ["At a charge of −2 or above, the vacancy's holes can bond the anions around it in many ways. So further starting structures brought those anions together, or moved one towards the empty site. The most promising new structures, if any, were also relaxed in r²SCAN, and count where it finds them clearly lower. A still lower one isn't ruled out.", "Each charge's spin was chosen at a k-point that splits degenerate levels, and in PBEsol unless another came close there, so a higher one may be the true one. Only the nearest neighbours are listed, so longer bonds may be left out. An element's sites are numbered in the order in which the structure lists them.", "The remaining notes are on the crystal's structure and ground state.", "The gap in r²SCAN is typically 20 to 30% too narrow, by our tests."], "caution": "Some of these results are doubtful; see the notes after them.", "values": {"host_band_gap_eV": 6.13, "stable_charges": [3, 2, 0, -1, -2, -3, -4], "further_charges_may_be_stable": true, "transition_levels": [{"charges": "+3/+2", "above_valence_band_eV": 0.7, "below_conduction_band_eV": 5.43}, {"charges": "+2/0", "above_valence_band_eV": 1.35, "below_conduction_band_eV": 4.78}, {"charges": "0/-1", "above_valence_band_eV": 1.43, "below_conduction_band_eV": 4.71}, {"charges": "-1/-2", "above_valence_band_eV": 2.09, "below_conduction_band_eV": 4.05}, {"charges": "-2/-3", "above_valence_band_eV": 3.83, "below_conduction_band_eV": 2.31}, {"charges": "-3/-4", "above_valence_band_eV": 3.88, "below_conduction_band_eV": 2.25}], "capture_of_a_carrier": {"charge_before": -3, "captures": "hole", "zero_phonon_line_eV": 3.83, "relaxation_energy_eV": 2.59, "mean_phonon_energy_meV": 31, "huang_rhys_factor": 83.4, "classical_barrier_to_nonradiative_capture_eV": 0.15, "emission_peak_if_radiative_eV": 1.24, "emission_width_at_300_K_eV": 0.91}}, "structure": {"cell": {"a": 7.752, "c": 5.62}, "sites": [["Si", "6c", 0.082, 0.5125, 0], ["Si", "6c", 0.0863, 0.8329, 0.2921], ["N", "2a", 0, 0, 0.2927], ["N", "2b", "1/3", "2/3", 0.9444], ["N", "6c", 0.0034, 0.6852, 0.0386], ["N", "6c", 0.0455, 0.3902, 0.2727]], "relaxed_in": "r²SCAN", "starting_structure": "a calculated one from the Materials Project"}, "ground_state": {"method": "r²SCAN", "program": "our DFT code", "energy_above_hull_meV_per_atom": 0, "magnetic_order": "none"}, "notes_on_the_results": {"notes": ["Charges from +4 to −4 were calculated, in a supercell of 84 atoms whose images lie 9.6 Å apart. There, at one mean-value k-point, away from Γ, VASP relaxed 143 defect structures with PBEsol, and then, with r²SCAN, the best at each charge that the defect held. A relaxation stops, often at its first step in the second functional, once it is predicted to gain under 4 meV more in the first or 8 meV in the second, and that gain is counted. One that runs out of steps may have up to 50 meV left. The size correction (after Kumagai and Oba) uses a static permittivity of 7.6 to 7.8 by axis. Each of two sites of Si had its own search through the charges. The numbers here are for the site Si1, on which the defect costs least in r²SCAN, to within 0.1 eV, in mid-gap.", "VASP then relaxed the perfect cell and nine of the defect's structures in HSE06, on the same lattice. The perfect cell's atoms moved by up to 0.01 Å, which gained 0.00 eV, and the defect's structures were given the same moves beforehand. The valence-band top is the perfect cell's highest level, moved by r²SCAN's step from its k-point to the true top, and the gap of 6.1 eV is HSE06's by our DFT code.", "With r²SCAN, VASP also relaxed the states that are stable or nearly so in a larger supercell, of 168 atoms whose images lie 13.4 Å apart, and corrected them likewise. That changed their energies by +0.29 eV at +4, +0.28 eV at +3, +0.27 eV at +2, −0.13 eV at +1, −0.02 eV at 0, +0.02 eV at −1, 0.00 eV at −2, −0.06 eV at −3 and −0.23 eV at −4. HSE06 wasn't run in that cell, and its energies at those charges are given the same changes. A still larger cell might move a level by up to as much again, either way.", "As the Fermi level rises through the gap, the defect's charge seems to go from +3 to +2, then 0, then −1, then −2, then −3, then −4. (+3/+2) lies 0.70 eV above the valence-band top and 5.43 eV below the conduction-band bottom. (+2/0) lies 1.35 eV above the valence-band top and 4.78 eV below the conduction-band bottom. It takes more than one electron at once (negative U), and there the charge +1 lies 0.24 eV higher. (0/−1) lies 1.43 eV above the valence-band top and 4.71 eV below the conduction-band bottom. (−1/−2) lies 2.09 eV above the valence-band top and 4.05 eV below the conduction-band bottom. (−2/−3) lies 3.83 eV above the valence-band top and 2.31 eV below the conduction-band bottom. (−3/−4) lies 3.88 eV above the valence-band top and 2.25 eV below the conduction-band bottom.", "Counting from the valence-band top, the study from r²SCAN's energies, in the same gap, has (+3/+2) at 0.71 eV; (+2/0) at 1.18 eV; (0/−1) at 1.51 eV; (−1/−2) at 2.25 eV; (−2/−3) at 3.57 eV; (−3/−4) at 4.07 eV.", "At a charge of −4, its 4 nearest N (at first 1.74 Å away) move about 0.2 Å outwards. At a charge of −3, with one unpaired electron and 73% of the atoms' spin on one N, its 4 nearest N (at first 1.74 Å away) move about 0.2 Å outwards. At a charge of −2, one N atom nearby moves 1.0 Å away from the site, and then has 1 N at 1.50 Å and 2 Si at 1.69 to 1.73 Å. At a charge of −1, with one unpaired electron and 75% of the atoms' spin on one N, its 4 nearest N (at first 1.74 Å away) move by 0.1 to 0.9 Å outwards, and two N have formed a bond of 1.50 Å. At a charge of 0, with two unpaired electrons and 79% of the atoms' spin on two N, one N atom nearby moves 1.0 Å away from the site, and then has 1 N at 1.50 Å and 2 Si at 1.68 to 1.73 Å.", "At a charge of +4 it can rearrange, but the best such structure that was found misses being stable by 0.35 eV where it comes nearest: one N atom nearby moves 2.4 Å, into the empty site, and then has 3 N at 1.30 to 1.39 Å.", "The defect's own relaxation in HSE06 gained 0.04 eV at +4, 0.02 eV at +3, 0.02 eV at +2, 0.03 eV at +1, 0.01 eV at 0, 0.02 eV at −1, 0.01 eV at −2, 0.01 eV at −3 and 0.05 eV at −4.", "At a charge of −3 the defect can capture a hole from the valence-band top, which frees 3.83 eV. The atoms then move, by 3.8 amu^½ Å in mass-weighted distance, and give 2.59 eV to phonons, so the emission peaks at 1.24 eV. Of that relaxation, 0.22 eV is the correction for the cell's size, mostly for the ions' polarisation beyond it. The motion and its forces are only those within the cell. By the forces that set off that motion, the phonons' mean energy is 31 meV, and so the Huang–Rhys factor is 83. That makes the band 0.67 eV wide at half its height in the cold, and 0.91 eV at 300 K. The two states' parabolas cross 0.15 eV up, which is the classical barrier to capture without light. Any error in HSE06's gap passes into these energies. Stiff modes rule the phonons' mean energy, so the Huang–Rhys factor is a lower bound. In our one test, HSE06 put the emission of C in GaN 0.6 eV too low.", "The levels on the other site are only for information, and are from r²SCAN's energies in the first supercell, counted from HSE06's valence-band top. On Si2 it costs 0.65 eV more in mid-gap, and has (+3/+1) unsettled at 0.92 eV; (+1/0) at 1.18 eV; (0/−3) unsettled at 2.23 eV; (−3/−4) at 3.69 eV. Another site is within 0.1 eV of the cheapest somewhere in the gap, and its acceptor and deepest levels may differ from the reported site's by over 0.25 eV, so the real crystal may have both sites' levels. So a lower state on another site may have been missed.", "The study in r²SCAN has these doubts, which the hybrid hasn't tested. A separate search, for the crystal's doping limits, found this defect lower in the first supercell, with a formation energy at the valence-band top of 20.28 eV at a charge of −4, though perhaps on another site. So a stable charge or a level may be missing or wrong here.", "The charge −3 is stable by only 0.02 eV, which is within this method's error, so it may not be stable at all. HSE06 often makes so wide a gap too narrow, by a few tenths of an eV or, in the widest, by over 2 eV, so levels may lie further from one edge or both than is given, and one just inside the true gap may be missed.", "Another form of this crystal is 3 meV per atom lower, so this one may be unstable to a distortion that this supercell can't hold."]}, "run_times": {"this_property": ["Our DFT code, r²SCAN single point (28 atoms, 36 k-points): 8 s on 4 vCPUs (AMD EPYC).", "Our DFT code, HSE06 single point with band energies (28 atoms, 24 k-points, bands at 1 k-point): 51 s on 16 vCPUs (AMD EPYC).", "Our DFT code, r²SCAN single point with band energies (28 atoms, 80 k-points, bands at 4 k-points): 10 s on 4 vCPUs (AMD EPYC).", "Our DFT code, r²SCAN DFPT Γ-point phonons, permittivity and Born charges with their ground state (28 atoms, 36 k-points, further k-points of its own for the field's response): 52 s on 16 vCPUs (AMD EPYC).", "pydefect, finite-size charge corrections, 165 runs: 1 to 5 s each on 4 vCPUs, summing to 6.6 min.", "Its runs, timed or not, include those on the perfect crystal, and the semilocal search for the defect's structures."]}}